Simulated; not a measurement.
{"formula": "Bi2Fe4O9", "space_group": "Pbam", "property": "lattice thermal conductivity", "of": {"temperature_K": 600}, "method": {"name": "the phonons' Boltzmann equation with three-phonon, four-phonon and isotope scattering but none by spins, and wave-like tunnelling between branches, on forces from r²SCAN+U", "program": "The DFT code, phono3py 4.13 and FourPhonon 1.3, with our own scripts for the force constants", "known_error": "In our test of r²SCAN near 300 K on 7 crystals with such strongly damped phonons, it was typically a factor of 1.4 from the measured value, and mostly too low. None of those was a metal or a magnet, or held hydrogen."}, "notes": ["The conductivity is a mean over directions, for the perfect lattice as it is at 0 K, whether or not that survives to this temperature.", "The force constants were fitted to the forces in 24 randomly displaced supercells, with Born charges found by perturbation theory with PBEsol+U, on the crystal as relaxed in that.", "The strongest bonds set the cubic forces' share, which says little of a loosely held atom.", "The carriers' medians are weighted by the heat that each mode carries, and that of the free path needn't be the product of the other two. These medians follow whichever modes still carry the heat, so more scattering can raise them.", "Branches are counted from the lowest at each wavevector.", "The phonons' mesh has 175 wavevectors, and a listed mode's share of the heat is that of all its equivalent wavevectors together. The modes nearest Γ also stand for the longer waves that the mesh misses, so their shares, and those of the lowest frequencies, depend on the mesh. The four-phonon rates are sampled at random, so the lifetime and share of a mode that is scattered mostly that way can be far off.", "Tunnelling between branches is in the conductivity, and is left out of the shares of the heat and of the medians. Tunnelling isn't calculated again for any figure in grains, with one isotope or without four-phonon scattering.", "The grains' walls are taken to scatter every phonon.", "The heat capacity and the diffusivity too are the vibrations' alone.", "Wavevectors q are in the reciprocal axes of the conventional cell.", "The vibrations are calculated without spin–orbit coupling, which can shift them with such heavy atoms.", "The remaining notes are on the crystal's structure and ground state.", "A non-collinear magnetic order, of which none was calculated, may be lower.", "In our tests on oxides, the gap in r²SCAN with a U missed measured ones by 0.5 eV on average, and was about as often too wide as too narrow.", "r²SCAN+U can choose the wrong magnetic order, or give one to a crystal that really has none."], "caution": "Some of these results are doubtful; see the notes after them.", "values": {"conductivity_W_per_m_K": 2.0, "conductivity_by_axis_W_per_m_K": null, "isotopically_pure_conductivity_W_per_m_K": 2.0, "conductivity_in_100_nm_grains_W_per_m_K": 1.6, "lattice_thermal_diffusivity_mm2_per_s": 0.69, "isochoric_heat_capacity_MJ_per_m3_K": 2.83, "heat_carriers": {"median_free_path_nm": 27, "median_speed_km_per_s": 2.2, "median_lifetime_ps": 9.0, "percent_of_heat_capacity_that_carries_half_the_heat": 0.37}, "frequency_below_which_heat_is_carried_cm-1": {"50%": 38, "90%": 256}, "percent_of_heat_by_frequency_cm-1": {"0 to 50": 63, "50 to 100": 11, "100 to 150": 5, "150 to 200": 7, "200 to 250": 3, "250 to 300": 2, "300 to 350": 2, "350 to 400": 1, "over 400": 5}, "percent_of_heat_by_branch": {"1": 26, "2": 28, "3": 10, "4": 2, "5": 1, "6": 2, "7 to 90": 30}, "modes_that_carry_the_most_heat": [{"branch": 2, "at": "q = (0, 0, 1/7)", "equivalent_wavevectors": 2, "frequency_cm-1": 22, "speed_km_per_s": 2.7, "lifetime_ps": 53, "percent_of_heat": 6.0}, {"branch": 1, "at": "q = (0, 1/5, 0)", "equivalent_wavevectors": 2, "frequency_cm-1": 22, "speed_km_per_s": 2.7, "lifetime_ps": 41, "percent_of_heat": 4.6}, {"branch": 1, "at": "q = (1/5, 0, 1/7)", "equivalent_wavevectors": 4, "frequency_cm-1": 27, "speed_km_per_s": 2.2, "lifetime_ps": 33, "percent_of_heat": 4.5}, {"branch": 2, "at": "q = (1/5, 0, 0)", "equivalent_wavevectors": 2, "frequency_cm-1": 26, "speed_km_per_s": 3.0, "lifetime_ps": 27, "percent_of_heat": 4.0}, {"branch": 2, "at": "q = (0, 1/5, 0)", "equivalent_wavevectors": 2, "frequency_cm-1": 25, "speed_km_per_s": 3.1, "lifetime_ps": 26, "percent_of_heat": 3.7}, {"branch": 2, "at": "q = (1/5, 1/5, 1/7)", "equivalent_wavevectors": 8, "frequency_cm-1": 38, "speed_km_per_s": 2.3, "lifetime_ps": 14, "percent_of_heat": 3.6}, {"branch": 2, "at": "q = (0, 1/5, 1/7)", "equivalent_wavevectors": 4, "frequency_cm-1": 30, "speed_km_per_s": 2.5, "lifetime_ps": 20, "percent_of_heat": 3.4}, {"branch": 1, "at": "q = (1/5, 0, 0)", "equivalent_wavevectors": 2, "frequency_cm-1": 21, "speed_km_per_s": 2.3, "lifetime_ps": 33, "percent_of_heat": 3.0}], "heat_capacity_weighted_anharmonic_linewidth_percent_of_frequency": 6.8, "that_linewidth_without_four_phonon_scattering_percent": 4.5, "cubic_forces_at_classical_thermal_displacements_percent_of_harmonic": 24, "four_phonon_percent_of_heat_carrying_phonons_scattering": 23, "tunnelling_percent_of_conductivity": 32}, "structure": {"cell": {"a": 8.036, "b": 8.462, "c": 6.036}, "sites": [["Bi", "4g", 0.1796, 0.3245, 0], ["Fe", "4e", 0, 0, 0.2592], ["Fe", "4h", 0.1474, 0.6638, 0.5], ["O", "2d", 0, 0.5, 0.5], ["O", "4g", 0.1503, 0.0692, 0], ["O", "4h", 0.134, 0.0931, 0.5], ["O", "8i", 0.1304, 0.7938, 0.2415]], "relaxed_in": "r²SCAN+U (U = 2.5 eV on Fe)", "starting_structure": "a measured one from the Crystallography Open Database"}, "ground_state": {"method": "r²SCAN+U", "program": "dft", "energy_above_hull_meV_per_atom": 0, "magnetic_order": "antiferromagnetic"}, "notes_on_the_results": {"notes": ["The values by direction aren't settled, since the mesh of phonons is too coarse for them.", "The forces are those of the antiferromagnetic state that was calculated, at 0 K. Its spins then have less symmetry than the crystal, so the fit averages the force constants over their domains, and misses the harmonic forces by 0.5%. Heat that the spins carry is left out, and so is their scattering of phonons. That scattering would lower the lattice's part, above all where the spins are disordered. In our test at 300 K, MnF₂, MnO and MnTe, and NiO and Fe₂O₃ with a U, came out at 0.7 to 1.4 times their measured conductivities, but Cr₂O₃ at 3.4 times.", "The conductivity would be 28% higher without four-phonon scattering, and unchanged in the relaxation-time approximation.", "Our own correction for the longest sound waves, which phono3py's mesh samples poorly, gives 14% of the conductivity.", "At 600 K its phonons are strongly damped. Heat then also shifts their frequencies, which is left out, and can change the value by a third or more.", "A separate calculation of its harmonic spectrum, by frozen waves, found no imaginary mode at its own wavevectors.", "The remaining notes are on the crystal's structure and ground state.", "In its magnetic order, a distortion shifts atoms by up to 0.01 Å, which is averaged out in the structure that is given."]}, "run_times": {"this_property": ["Drawing of randomly displaced supercells: 4 s on 4 vCPUs (Intel Xeon).", "r²SCAN+U single point, 21 runs (spin-polarised): from 47 s (180 atoms, 2 k-points) to 4.1 min (300 atoms, 2 k-points) on 16 vCPUs, summing to 40 min.", "r²SCAN+U single point, 5 runs (spin-polarised): from 4 s (240 atoms, 1 k-point) to 7 s (300 atoms, 2 k-points) on one H100 GPU, summing to 28 s.", "r²SCAN+U single point, 2 runs (180 atoms, 2 k-points, spin-polarised): 2.6 to 5.7 min each on 4 vCPUs.", "PBEsol+U single point, 2 runs (60 atoms, spin-polarised): 21 s (16 k-points) and 54 s (54 k-points) on 16 vCPUs (AMD EPYC).", "PBEsol+U relaxation (60 atoms, 16 k-points, spin-polarised, 6 steps): 48 s on 16 vCPUs (AMD EPYC).", "PBEsol+U single point with band energies, 2 runs (60 atoms, 54 k-points, spin-polarised): 90 s (bands at 26 k-points) and 1.9 min (bands at 40 k-points) on 16 vCPUs (AMD EPYC).", "PBEsol+U DFPT permittivity and Born charges with their ground state (60 atoms, 24 k-points, 96-point k-mesh for the field's response in a reduced basis, spin-polarised): 31 min on 32 vCPUs (Intel Xeon).", "phono3py and FourPhonon, phonon Boltzmann transport with three-phonon scattering and randomly sampled four-phonon processes, after a fit of force constants to given forces (30 atoms, 175 three-phonon q-points): 6.7 min on 16 vCPUs (AMD EPYC).", "Together these used 31 vCPU-hours and 28 s of an H100."]}}